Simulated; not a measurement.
{"formula": "CsCrP2SeS6", "space_group": "C2", "property": "altermagnetism and spin splitting", "method": {"name": "r²SCAN+rVV10", "program": "dft", "known_error": "Its classing of a given order agreed with a second analysis for all 137 antiferromagnets in our tests, so it is as sure as the calculated order and structure."}, "notes": ["In the calculated order, spins are opposed in all of the Cr–Cr pairs at 6.46 Å and in none at 6.85 Å. The real crystal's pattern can be another.", "The remaining notes are on the crystal's structure and ground state.", "Without a U, the gap in r²SCAN+rVV10 of a compound with moments on an open d shell can be several times too narrow.", "r²SCAN+rVV10 can choose the wrong magnetic order, or give one to a crystal that really has none."], "structure": {"cell": {"a": 8.749, "b": 9.496, "c": 6.854, "beta": 96.82}, "sites": [["Cs", "2a", 0, 0, 0], ["Cr", "2b", 0, 0.6044, 0.5], ["P", "4c", 0.205, 0.2548, 0.577], ["Se", "2b", 0, 0.1069, 0.5], ["S", "4c", 0.1404, 0.4298, 0.7119], ["S", "4c", 0.1556, 0.6335, 0.2333], ["S", "4c", 0.1788, 0.7768, 0.6593]], "relaxed_in": "r²SCAN+rVV10", "starting_structure": "a calculated one from the Open Quantum Materials Database"}, "values": {"is_altermagnet": false, "largest_spin_moment_within_a_sphere_μB": 2.72}, "ground_state": {"method": "r²SCAN+rVV10", "program": "dft", "energy_above_hull_meV_per_atom": 1, "magnetic_order": "antiferromagnetic"}, "notes_on_the_results": {"notes": ["It isn't an altermagnet, since a translation takes one spin's atoms to the other's, which makes the two spins' bands the same at every k-point. None of the orders that were searched is one."]}}